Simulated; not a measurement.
{"material": "amorphous SiO₂/largely crystalline HfO₂ with an oxide layer of 50% Ba and 50% Rb", "family": "dipole layers between amorphous silica and largely crystalline hafnia", "design": {"dopant": "Ba", "codopant": "Rb", "share": 50}, "added_cations_1e14_per_cm2": {"Ba": 3.63, "Rb": 3.63}, "method": "Learned potentials made this structure. NEP89 quenched the two films, and PET-MAD relaxed them, and then, with every mass set to 25 u, melted the middle of the stack at 5000 K, held it at 3200 K for 4.5 ps, cooled it to 1400 K in 9 ps and then to 100 K, and relaxed it. r²SCAN at 500 eV (PAW, Γ point, dipole correction) then relaxed it for up to 12 steps, towards 0.12 eV/Å. Atoms tagged 0 stayed where the potentials put them, and those tagged 2 moved as one body. The undoped stacks' and crystalline oxides' values were calculated beforehand in the DFT code, with the same PAW files. A threshold shift is the vacuum step of a blank, which is the same stack with a layer of HfO₂, less this stack's.", "check_against_measurements": "This method missed its check: for six elements, differences between mean shifts were 0.32 V off, where 0.25 was allowed and predicting no change gives 0.44. That supports a large change's direction, and not its size. The other quantities are unchecked. No measured shift was compared for Ba. No measured shift was compared for Rb.", "limits": "There is no silicon channel, gate metal or fixed charge, and the layer was put at the interface by hand. The potentials have no explicit long-range electrostatics. PET-MAD's energies favour large dipoles more than r²SCAN's do, so it probably exaggerates differences between layers. The slab's free faces can set its gap. The melt's height is fixed by an assumed volume for each oxide, which the added thickness mostly repeats.", "note": "This is one small glass. Its step scatters from glass to glass by 0.6 to 1.2 V, depending on the layer, so only the mean of many is a prediction. A state's shares are as the DFT code divides it among the atoms, and another division would give other shares.", "zero_of_the_shifts": "The blank only adds HfO₂ to HfO₂, which should shift nothing, yet its vacuum step lies 0.26 ± 0.05 V from that of the stack with no layer, for an unknown cause. So the zero of these shifts is unsure by about that much, and those from the blank were mostly more negative than the measured ones.", "threshold_shift_of_all_cells_V": {"mean": -1.64, "standard_error": 0.106, "cells": 126, "mean_from_the_stack_with_no_layer": -1.378}, "r2SCAN": {"vacuum_step_hafnia_less_silica_eV": -0.907, "slab_gap_eV": 3.967, "highest_filled_state_shares": {"Si": 0.05, "O": 0.94, "Hf": 0.0, "Rb": 0.01, "Ba": 0.0}, "lowest_empty_state_shares": {"Si": 0.02, "O": 0.37, "Hf": 0.03, "Rb": 0.33, "Ba": 0.26}, "threshold_shift_V": -0.888, "largest_force_left_eV_per_angstrom": 0.052, "dopants": {"Ba": {"effective_coordination_number": 5.2, "oxygen_bond_angstrom": 2.653, "share_of_its_oxygens_on_Si": 0.2, "share_of_its_oxygens_on_Hf": 0.8}, "Rb": {"effective_coordination_number": 4.88, "oxygen_bond_angstrom": 2.877, "share_of_its_oxygens_on_Si": 0.67, "share_of_its_oxygens_on_Hf": 0.33}}, "Si_O_Si_bridges": 47, "oxygens_on_one_Si": 3, "O_O_bonds": 0}, "structure_from_the_learned_potentials": {"cell_angstrom": [10.5, 10.5, 30.0], "elements": "Si O O Si O O Si O O O O O O O O O O O Si Si O Si O O O O Si Si O O Si O O Si Si O Si O Si Si O O O O Si Si O O O O O O O Si Si O O O Si Si Si O O Si O O O Si O O O Si O O O O Hf O O O O Hf O O O O Hf O O O O O O Hf O Hf O O Hf O O O O Hf Hf Hf Hf Hf O Hf Hf Hf Hf O Hf Hf Hf O Hf O O O O Hf O Hf O O O O O O O O O O Hf O O Hf O Hf O O Rb Ba Ba O O Ba Ba O Rb O O Rb Rb O", "tags": "00100110100011011001000010011011101100100111100001101101110010010111010111121121111211222212122221221222112121112122112211122111221212221122211211111111111111", "positions_angstrom": [[9.808, 4.388, 6.279], [6.827, 3.411, 8.073], [10.013, 6.499, 12.432], [0.954, 9.727, 6.726], [6.502, 7.398, 5.73], [4.805, 6.835, 10.249], [3.009, 4.524, 9.485], [2.878, 5.903, 8.635], [8.613, 7.537, 10.058], [0.759, 0.532, 5.741], [5.803, 4.938, 6.282], [9.678, 7.114, 7.734], [5.493, 5.616, 12.494], [1.652, 2.073, 11.406], [9.866, 4.404, 7.894], [3.133, 8.5, 9.335], [9.939, 1.049, 11.975], [4.779, 7.23, 7.568], [6.358, 0.833, 6.714], [9.931, 10.266, 10.943], [8.28, 4.0, 5.885], [10.03, 7.358, 6.171], [0.396, 3.266, 5.786], [7.738, 0.859, 7.613], [6.373, 4.455, 10.383], [0.888, 8.255, 6.045], [6.811, 3.658, 6.476], [10.061, 7.216, 10.941], [2.749, 9.953, 11.539], [4.859, 0.7, 7.431], [0.013, 4.34, 9.362], [4.051, 1.701, 11.956], [6.192, 3.018, 12.651], [3.263, 0.778, 7.865], [5.833, 3.327, 9.356], [3.314, 4.882, 11.059], [3.914, 7.117, 8.911], [10.159, 9.804, 7.748], [5.691, 1.635, 11.87], [6.037, 6.415, 6.926], [4.265, 3.652, 8.892], [10.421, 3.691, 12.693], [5.962, 1.941, 10.222], [1.576, 3.856, 9.264], [4.17, 6.168, 11.648], [0.844, 1.93, 6.591], [7.196, 6.24, 8.084], [6.655, 10.052, 5.733], [10.175, 5.834, 5.604], [0.83, 10.124, 10.057], [10.298, 5.72, 10.125], [2.39, 1.992, 7.154], [1.169, 7.675, 10.763], [2.874, 1.059, 11.078], [7.415, 8.677, 6.128], [9.724, 8.877, 11.702], [9.885, 3.102, 10.25], [3.235, 0.961, 9.482], [9.21, 0.554, 8.26], [8.287, 7.394, 8.503], [0.092, 2.5, 11.578], [6.299, 2.237, 5.87], [8.869, 8.301, 5.483], [1.994, 9.0, 10.393], [10.222, 1.77, 7.791], [8.013, 4.812, 12.44], [6.256, 0.299, 12.44], [6.524, 4.469, 11.983], [7.6, 8.695, 7.77], [8.856, 0.227, 9.802], [2.43, 9.941, 7.394], [9.508, 5.067, 13.004], [0.82, 3.164, 19.535], [3.192, 4.38, 17.126], [3.189, 2.355, 19.525], [6.311, 9.059, 24.505], [6.547, 4.184, 19.248], [1.075, 5.698, 18.776], [2.813, 9.062, 24.507], [9.786, 0.511, 20.74], [10.454, 8.682, 17.177], [1.124, 6.827, 20.454], [6.007, 2.452, 20.059], [4.558, 6.656, 22.503], [8.042, 5.625, 18.864], [4.591, 5.13, 19.132], [4.556, 2.658, 24.079], [9.81, 6.62, 24.464], [1.06, 9.381, 22.694], [2.81, 3.807, 24.517], [6.405, 5.498, 20.878], [6.307, 1.366, 24.45], [6.088, 3.935, 17.364], [2.81, 10.496, 22.974], [1.052, 1.411, 22.494], [6.312, 10.497, 22.977], [4.556, 1.406, 22.494], [0.953, 0.185, 18.709], [9.811, 0.0, 22.98], [9.811, 9.064, 24.512], [9.809, 5.578, 20.845], [4.561, 9.379, 22.688], [8.06, 1.41, 22.498], [4.562, 7.912, 24.084], [1.224, 1.322, 20.255], [7.877, 1.325, 20.334], [1.057, 2.658, 24.084], [4.551, 1.025, 20.294], [6.305, 3.807, 24.507], [9.832, 4.429, 18.954], [8.066, 6.988, 20.36], [2.654, 4.252, 19.038], [8.063, 7.913, 24.084], [2.831, 7.816, 20.039], [6.308, 5.247, 22.983], [2.808, 5.248, 22.99], [4.628, 6.835, 20.307], [9.584, 4.258, 17.082], [1.06, 7.915, 24.089], [9.808, 1.368, 24.455], [6.269, 7.999, 20.422], [2.784, 0.182, 20.906], [7.988, 0.23, 18.652], [9.81, 5.25, 22.99], [8.063, 6.659, 22.502], [4.765, 5.834, 16.954], [6.267, 6.031, 15.68], [4.724, 10.44, 18.633], [8.061, 4.133, 22.697], [8.064, 9.381, 22.692], [2.716, 5.355, 20.868], [2.81, 6.62, 24.46], [6.334, 0.115, 20.905], [2.806, 1.365, 24.445], [1.059, 4.134, 22.702], [6.313, 6.617, 24.455], [9.733, 9.53, 18.758], [8.393, 3.112, 19.584], [4.555, 4.13, 22.692], [8.058, 2.661, 24.084], [9.807, 3.81, 24.516], [6.315, 9.158, 18.347], [8.107, 8.177, 18.653], [1.056, 6.661, 22.506], [1.889, 4.93, 14.751], [2.641, 8.799, 17.66], [5.411, 8.037, 14.299], [3.575, 7.03, 15.918], [6.38, 9.142, 16.457], [7.793, 3.576, 15.532], [8.694, 6.904, 16.458], [5.016, 7.454, 18.273], [4.432, 1.857, 16.606], [3.441, 7.162, 12.617], [9.497, 5.236, 14.572], [6.153, 9.49, 10.108], [1.244, 8.414, 13.746], [10.061, 8.132, 20.236]]}, "structure_after_r2SCAN": {"cell_angstrom": [10.5, 10.5, 30.0], "elements": "Si O O Si O O Si O O O O O O O O O O O Si Si O Si O O O O Si Si O O Si O O Si Si O Si O Si Si O O O O Si Si O O O O O O O Si Si O O O Si Si Si O O Si O O O Si O O O Si O O O O Hf O O O O Hf O O O O Hf O O O O O O Hf O Hf O O Hf O O O O Hf Hf Hf Hf Hf O Hf Hf Hf Hf O Hf Hf Hf O Hf O O O O Hf O Hf O O O O O O O O O O Hf O O Hf O Hf O O Rb Ba Ba O O Ba Ba O Rb O O Rb Rb O", "tags": "00100110100011011001000010011011101100100111100001101101110010010111010111121121111211222212122221221222112121112122112211122111221212221122211211111111111111", "positions_angstrom": [[9.808, 4.388, 6.279], [6.827, 3.411, 8.073], [9.968, 6.449, 12.459], [0.954, 9.727, 6.726], [6.502, 7.398, 5.73], [4.816, 6.833, 10.239], [3.018, 4.53, 9.492], [2.878, 5.903, 8.635], [8.612, 7.505, 10.06], [0.759, 0.532, 5.741], [5.803, 4.938, 6.282], [9.678, 7.114, 7.734], [5.564, 5.611, 12.46], [1.69, 2.032, 11.383], [9.866, 4.404, 7.894], [3.107, 8.476, 9.337], [9.969, 1.021, 11.97], [4.779, 7.23, 7.568], [6.358, 0.833, 6.714], [9.932, 10.232, 10.95], [8.28, 4.0, 5.885], [10.03, 7.358, 6.171], [0.396, 3.266, 5.786], [7.738, 0.859, 7.613], [6.416, 4.444, 10.369], [0.888, 8.255, 6.045], [6.811, 3.658, 6.476], [10.047, 7.182, 10.972], [2.739, 9.916, 11.536], [4.859, 0.7, 7.431], [0.016, 4.327, 9.365], [4.099, 1.603, 11.943], [6.155, 3.024, 12.63], [3.263, 0.778, 7.865], [5.836, 3.326, 9.352], [3.345, 4.893, 11.058], [3.914, 7.117, 8.911], [10.159, 9.804, 7.748], [5.737, 1.631, 11.843], [6.037, 6.415, 6.926], [4.265, 3.652, 8.892], [10.485, 3.644, 12.668], [5.964, 1.935, 10.194], [1.585, 3.859, 9.271], [4.217, 6.165, 11.651], [0.844, 1.93, 6.591], [7.196, 6.24, 8.084], [6.655, 10.052, 5.733], [10.175, 5.834, 5.604], [0.815, 10.061, 10.053], [10.291, 5.698, 10.135], [2.39, 1.992, 7.154], [1.169, 7.628, 10.818], [2.901, 1.006, 11.069], [7.415, 8.677, 6.128], [9.708, 8.843, 11.711], [9.911, 3.066, 10.234], [3.246, 0.937, 9.474], [9.21, 0.554, 8.26], [8.287, 7.394, 8.503], [0.135, 2.46, 11.554], [6.299, 2.237, 5.87], [8.869, 8.301, 5.483], [1.98, 8.956, 10.418], [10.222, 1.77, 7.791], [8.062, 4.714, 12.453], [6.432, 0.368, 12.42], [6.572, 4.439, 11.969], [7.6, 8.695, 7.77], [8.867, 0.214, 9.802], [2.43, 9.941, 7.394], [9.554, 4.982, 13.028], [1.092, 2.321, 19.615], [3.48, 3.51, 17.338], [3.472, 1.532, 19.779], [6.623, 8.203, 24.696], [6.865, 3.357, 19.398], [1.375, 4.864, 18.929], [3.125, 8.206, 24.698], [10.094, -0.315, 20.926], [10.722, 7.915, 17.424], [1.413, 5.955, 20.649], [6.316, 1.63, 20.224], [4.87, 5.8, 22.694], [8.346, 4.828, 19.01], [4.887, 4.277, 19.325], [4.868, 1.802, 24.27], [10.121, 5.764, 24.655], [1.372, 8.525, 22.885], [3.122, 2.951, 24.708], [6.73, 4.632, 21.058], [6.619, 0.509, 24.641], [6.398, 3.151, 17.508], [3.122, 9.64, 23.165], [1.364, 0.554, 22.685], [6.624, 9.641, 23.168], [4.868, 0.55, 22.684], [1.282, -0.611, 18.923], [10.123, -0.856, 23.171], [10.123, 8.208, 24.703], [10.11, 4.716, 21.008], [4.873, 8.523, 22.879], [8.372, 0.554, 22.689], [4.873, 7.056, 24.275], [1.544, 0.525, 20.457], [8.182, 0.536, 20.524], [1.369, 1.802, 24.275], [4.856, 0.207, 20.512], [6.616, 2.951, 24.698], [10.116, 3.62, 19.011], [8.376, 6.123, 20.576], [2.93, 3.404, 19.248], [8.374, 7.057, 24.275], [3.13, 6.946, 20.254], [6.62, 4.391, 23.174], [3.12, 4.392, 23.18], [4.922, 5.967, 20.511], [9.87, 3.508, 17.122], [1.372, 7.058, 24.28], [10.12, 0.512, 24.646], [6.552, 7.137, 20.647], [3.094, -0.655, 21.098], [8.292, -0.576, 18.875], [10.122, 4.394, 23.181], [8.375, 5.802, 22.693], [4.996, 4.993, 17.165], [6.402, 5.221, 15.786], [5.012, 9.632, 18.837], [8.372, 3.276, 22.888], [8.376, 8.525, 22.882], [3.012, 4.484, 21.06], [3.122, 5.763, 24.651], [6.646, -0.72, 21.075], [3.118, 0.509, 24.636], [1.371, 3.278, 22.893], [6.625, 5.761, 24.646], [10.046, 8.749, 19.035], [8.701, 2.301, 19.708], [4.867, 3.274, 22.883], [8.37, 1.805, 24.275], [10.119, 2.953, 24.707], [6.608, 8.343, 18.667], [8.419, 7.406, 18.981], [1.368, 5.805, 22.697], [1.631, 4.357, 15.541], [2.919, 8.013, 17.936], [5.493, 7.292, 14.638], [3.773, 6.211, 16.194], [6.768, 8.267, 16.763], [7.946, 3.111, 15.473], [8.794, 6.359, 16.681], [5.325, 6.614, 18.486], [4.748, 1.078, 16.874], [3.548, 7.156, 12.664], [9.552, 5.059, 14.603], [6.22, 9.397, 10.254], [1.281, 8.1, 13.802], [10.421, 7.303, 20.46]]}, "run_times": ["melt and quench of 2 cells with the learned potential PET-MAD, 64 runs (158 atoms): 2,030 to 7,822 s each on 4 vCPUs (AMD EPYC, Intel Xeon).", "r²SCAN relaxation, 126 runs (158 atoms): 132 to 1,208 s each on 16 vCPUs (AMD EPYC, Intel Xeon).", "HSE06 single point, 4 runs (158 atoms): 403 to 913 s each on 16 vCPUs (AMD EPYC, Intel Xeon)."]}